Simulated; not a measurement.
{"reaction": "Sc(iPr)3 → Sc(iPr)2 + iPr", "what": "Loss of iPr from triisopropylscandium as a radical, in the gas", "ligands": {"iPr": "isopropyl"}, "about": "Each species is calculated as one uncharged molecule in vacuum, in its lowest form found, whatever its form in a real solid, liquid or vapour. Molecules are chosen to fill series, and some have never been made.", "series": ["Loss of iPr from M(iPr)3 as a radical, in the gas", "Loss of X from ScX3 as a radical, in the gas", "Loss of iPr from Sc(iPr)Z2 as a radical, in the gas"], "method": {"program": "The DFT code, in Gaussian basis sets, with all electrons and scalar relativity (X2C).", "structures": "Shapes, conformers and spins were searched with the learned potential OrbMol-v2. The lowest few of each spin were then relaxed in PBE0-D3(BJ), which also gave the harmonic vibrations. That used x2c-TZVPPall on C and H, and the energies' basis on other atoms.", "energies": "Single points on those structures, each with a search for lower electronic states, in x2c-TZVPPall (quadruple zeta from K on) with added diffuse functions, and with no counterpoise correction. Open shells are unrestricted, and so is a singlet where that lowers it. Each species has the spin that is lowest in ωB97M-V, which is the main method. ωB97M(2) is a double hybrid. Its second-order term can fail badly for a partly filled d shell, above all in the first row.", "CCSD(T)": "On restricted Hartree–Fock orbitals, in x2c-TZVPPall, plus MP2's change on going to x2c-QZVPPall with added diffuse functions. Hf to Hg instead have cc-pwCVTZ-PP and cc-pwCVQZ-PP, with core potentials. The valence is correlated, with any shells just under it, and the rest is frozen. It isn't extrapolated to a complete basis.", "thermal_terms": "An ideal gas at 1 bar, of rigid rotors with PBE0-D3(BJ)'s unscaled harmonic vibrations. The entropy of modes under about 100 cm⁻¹ is damped by Grimme's formula. Only one conformer counts, so entropies and free energies of floppy molecules are rough. All the methods share these terms, and the spin–orbit shift.", "charges_and_bond_orders": "Intrinsic charges and spin populations come from the DFT code's own form of intrinsic atomic orbitals, and bond orders are Wiberg–Mayer indices in similar orbitals.", "spin_orbit_coupling": "Only degenerate radicals' first-order lowering is counted, from their PBE0 orbitals, or for a free atom from the DFT code's built-in PBE atom."}, "check_against_measurements": "This reaction counts as unchecked, as the check had too few cases like it. On 30 measured transition metals' bond enthalpies (nearly all to F, Cl or methyl, and none of them to Zr or Hf), ωB97M-V is off by a mean of 18 kJ/mol (4.8%), and passes the marks that were set beforehand.", "check_of_the_search": "Of 139 random reactions that were searched again, with 2.5 times the effort and other random starts, 0 of 263 species and 2 of 32 saddles came out over 4 kJ/mol lower. The largest fall in a barrier was 41 kJ/mol (13%). The reaction enthalpies moved by a mean of 0.1 kJ/mol (0.04%). That leaves out 1 whose repeat hadn't ended.", "products_less_reactants": {"enthalpy_at_298_K_kJ_per_mol": {"ωB97M-V": 270.8, "PBE0-D3(BJ)": 253.1, "r²SCAN-D4": 244.7, "ωB97M(2)": 268.3, "CCSD(T)": 281.7}, "agreement": "The 5 values agree on its sign. They span 37 kJ/mol, or 14% of ωB97M-V's.", "its_parts_kJ_per_mol": {"ωB97M-V electronic energy": 278.5, "spin–orbit shift": 0.0, "PBE0-D3(BJ) zero-point energy": -9.6, "heating to 298 K": 2.0}, "PBE0-D3(BJ)_entropy_at_298_K_J_per_mol_K": 189, "ωB97M-V_Gibbs_energy_at_1_bar_kJ_per_mol": {"298 K": 214, "500 K": 175, "700 K": 137}, "D3(BJ)_dispersion's_part_of_PBE0's_value_kJ_per_mol": 19.3}, "the_broken_bond_in_PBE0-D3(BJ)": {"ligand": "iPr", "distances_Å": {"Sc–C": 2.183}, "bond_order": 0.7, "relaxed_force_constant_N_per_m": 162, "ligand's_intrinsic_charge_e": -0.43, "ligand's_Bader_charge_e": -0.61, "electronic_energy_to_part_the_unrelaxed_fragments_kJ_per_mol": 301, "their_relaxation_afterwards_kJ_per_mol": {"the rest": -6, "the ligand": -34}}, "ceilings_on_the_rate": {"method": "A rough ceiling, as no path was searched: the equilibrium constant, times the rate at which the two products would rejoin if every collision of hard spheres 5 Å across did so, and at most kT/h. A barrier to rejoining, a change of spin or the need to line up makes the real rate lower, perhaps by powers of ten. It's the forward rate alone, in the high-pressure limit, so a small molecule at a reactor's pressure can be far slower, and a surface far faster. The rates aren't checked against measurements, and an error of 10 kJ/mol changes one 8-fold at 300 °C. The methods share their entropies, whose error can be tenfold too, and isn't in the spread.", "200 °C": {"log10_of_the_rate_per_s": {"ωB97M-V": -10.1, "PBE0-D3(BJ)": -8.2, "r²SCAN-D4": -7.2, "ωB97M(2)": -9.8, "CCSD(T)": -11.3}, "spread_across_methods_in_powers_of_ten": 4.1, "in_ωB97M-V": {"set_by": "the products' parting", "ΔH_kJ_per_mol": 269, "log10_of_the_prefactor_of_exp(−ΔH/RT)_per_s": 19.6}}, "300 °C": {"log10_of_the_rate_per_s": {"ωB97M-V": -4.9, "PBE0-D3(BJ)": -3.3, "r²SCAN-D4": -2.5, "ωB97M(2)": -4.7, "CCSD(T)": -5.9}, "spread_across_methods_in_powers_of_ten": 3.4, "in_ωB97M-V": {"set_by": "the products' parting", "ΔH_kJ_per_mol": 268, "log10_of_the_prefactor_of_exp(−ΔH/RT)_per_s": 19.5}}, "400 °C": {"log10_of_the_rate_per_s": {"ωB97M-V": -1.3, "PBE0-D3(BJ)": 0.1, "r²SCAN-D4": 0.7, "ωB97M(2)": -1.1, "CCSD(T)": -2.1}, "spread_across_methods_in_powers_of_ten": 2.9, "in_ωB97M-V": {"set_by": "the products' parting", "ΔH_kJ_per_mol": 267, "log10_of_the_prefactor_of_exp(−ΔH/RT)_per_s": 19.4}}}, "species": [{"species": "Sc(iPr)3", "name": "triisopropylscandium", "formula": "C9H21Sc", "spin": "singlet", "starts_relaxed": {"by the learned potential": 32, "by DFT, until clearly higher": 2}, "in_PBE0-D3(BJ)": {"bonds_to_the_centre": [{"ligand": "iPr", "count": 3, "distances_Å": {"Sc–C": 2.183}, "bond_order": 0.7, "relaxed_force_constant_N_per_m": 162, "ligand's_intrinsic_charge_e": -0.43}], "angles_degrees": {"C–Sc–C": [118, 119, 122]}, "centre's_charge_e": {"intrinsic": 1.26, "Bader": 1.81}, "dipole_moment_D": 0.89, "highest_filled_level_eV": -5.6, "orbital_gap_eV": 4.92, "zero_point_energy_kJ_per_mol": 716.2, "entropy_at_298_K_J_per_mol_K": 536, "strongest_harmonic_infrared_bands_[cm⁻¹,km/mol]": [[522, 99], [2739, 97], [2972, 277], [3001, 103], [3012, 171]], "atoms_Å": "Sc 0.000 0.000 0.000; C -0.821 -0.705 2.877; C 0.114 0.256 2.165; C -0.553 1.598 1.909; H -1.705 -0.944 2.270; H -1.210 -0.305 3.826; H -0.326 -1.652 3.102; H 1.045 0.395 2.716; H 0.161 2.399 1.697; H -1.268 1.576 1.042; H -1.204 1.945 2.721; C -0.740 -2.366 -0.457; C -1.650 -1.189 -0.789; C -1.817 -1.020 -2.289; H -0.892 -3.249 -1.089; H -0.828 -2.686 0.585; H 0.345 -2.141 -0.632; H -2.612 -1.306 -0.288; H -0.862 -0.805 -2.787; H -2.493 -0.195 -2.528; H -2.213 -1.919 -2.783; C 0.825 1.653 -1.787; C 1.671 0.486 -1.308; C 2.789 0.932 -0.384; H 0.275 1.424 -2.702; H 1.384 2.584 -1.947; H 0.040 1.987 -1.053; H 2.038 -0.092 -2.154; H 3.418 1.725 -0.815; H 3.445 0.100 -0.118; H 2.411 1.338 0.567"}}, {"species": "Sc(iPr)2", "name": "diisopropylscandium", "formula": "C6H14Sc", "spin": "doublet", "⟨S²⟩_in_ωB97M-V": 0.751, "starts_relaxed": {"by the learned potential": 32, "by DFT, until clearly higher": 4}, "in_PBE0-D3(BJ)": {"bonds_to_the_centre": [{"ligand": "iPr", "count": 2, "distances_Å": {"Sc–C": 2.152}, "bond_order": 0.75, "relaxed_force_constant_N_per_m": 150, "ligand's_intrinsic_charge_e": -0.4}], "angles_degrees": {"C–Sc–C": [118]}, "centre's_charge_e": {"intrinsic": 0.8, "Bader": 1.26}, "centre's_intrinsic_spin_population": 0.96, "dipole_moment_D": 0.47, "highest_filled_level_eV": -3.85, "orbital_gap_eV": 2.51, "zero_point_energy_kJ_per_mol": 475.5, "entropy_at_298_K_J_per_mol_K": 439, "strongest_harmonic_infrared_bands_[cm⁻¹,km/mol]": [[526, 101], [1432, 56], [1520, 59], [2995, 342], [3005, 71]], "atoms_Å": "Sc 0.000 0.000 0.000; C 1.763 -2.240 -0.337; C 1.229 -1.195 -1.301; C 2.173 -0.016 -1.416; H 1.158 -3.147 -0.348; H 1.768 -1.886 0.710; H 2.804 -2.522 -0.548; H 0.976 -1.615 -2.272; H 2.150 0.648 -0.511; H 3.234 -0.291 -1.477; H 1.936 0.635 -2.261; C -2.202 0.075 1.341; C -1.171 -1.025 1.492; C -1.610 -2.302 0.798; H -2.038 0.906 2.032; H -2.204 0.534 0.316; H -3.242 -0.262 1.447; H -0.903 -1.192 2.533; H -1.645 -2.195 -0.300; H -0.926 -3.128 1.003; H -2.621 -2.619 1.091"}}, {"species": "iPr", "name": "isopropyl radical", "formula": "C3H7", "smiles": "C[CH]C", "spin": "doublet", "⟨S²⟩_in_ωB97M-V": 0.754}], "run_times": ["search over shapes, conformers and spins, with the learned potential OrbMol-v2, 3 runs (10 to 31 atoms): 12 to 280 s each on 4 vCPUs (AMD EPYC, Intel Xeon).", "PBE0-D3(BJ) relaxations and vibrations, in the DFT code (31 atoms): 317 s on 16 vCPUs (Intel Xeon).", "single points in four functionals, with PBE0's charges and bond orders, in the DFT code (31 atoms): 158 s on 16 vCPUs (AMD EPYC).", "PBE0-D3(BJ) relaxations and vibrations, in the DFT code (21 atoms): 573 s on 8 vCPUs (AMD EPYC).", "single points in four functionals, with PBE0's charges and bond orders, in the DFT code (21 atoms): 402 s on 8 vCPUs (AMD EPYC).", "PBE0-D3(BJ) relaxations and vibrations, in the DFT code (10 atoms): 15 s on 4 vCPUs (AMD EPYC).", "single points in four functionals, with PBE0's charges and bond orders, in the DFT code (10 atoms): 28 s on 4 vCPUs (AMD EPYC).", "CCSD(T) in a triple-zeta basis, and MP2 in a quadruple-zeta one, in the DFT code (31 atoms): 48 s on one H200.", "CCSD(T) in a triple-zeta basis, and MP2 in a quadruple-zeta one, in the DFT code, in which at least one calculation stopped for want of memory (21 atoms): 379 s on 16 vCPUs (AMD EPYC).", "CCSD(T) in a triple-zeta basis, and MP2 in a quadruple-zeta one, in the DFT code (21 atoms): 1,673 s on 32 vCPUs (AMD EPYC).", "CCSD(T) in a triple-zeta basis, and MP2 in a quadruple-zeta one, in the DFT code (10 atoms): 24 s on 8 vCPUs (AMD EPYC).", "PBE0-D3(BJ) single points of the two unrelaxed fragments, in the DFT code (21 atoms): 23 s on 8 vCPUs (AMD EPYC)."]}